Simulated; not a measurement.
{"formula": "Nb13Pd3", "space_group": "Amm2", "property": "Bader charges", "method": {"name": "r²SCAN, with Bader's analysis of the density", "program": "our DFT code", "known_error": "In our tests on over 100 crystals, our DFT code's and VASP's mean charges of an element differed by 0.01 e in the median, and by about 0.3 e at most, in perchlorates, where our DFT code's match a calculation with all the electrons."}, "notes": ["Sites are numbered by element in the order of the structure's list, and are given only where an element's atoms differ by 0.05 e or more.", "A Bader charge is not an oxidation state: in a salt it's usually smaller, and in an alloy it also counts how the atoms share the space.", "Our own script averages the atoms' charges, and gives any maximum of the density on a bond between two like atoms of a non-metal or metalloid to those atoms.", "Electrons between the atoms, as in an electride, count as an atom's unless the density has a maximum there."], "values": {"mean_charges_e": {"Nb": 0.26, "Pd": -1.14}, "charges_of_unlike_sites_e": {"Nb1": 0.32, "Nb2": 0.3, "Nb3": 0.28, "Nb4": 0.16, "Nb5": 0.27, "Nb6": 0.37, "Nb7": 0.23}, "mean_basin_volumes_Å3": {"Nb": 16.9, "Pd": 19.9}}, "structure": {"cell": {"a": 6.617, "b": 9.267, "c": 9.095}, "sites": [["Nb", "2a", 0, 0, 0], ["Nb", "2a", 0, 0, 0.4971], ["Nb", "2b", 0.5, 0, 0.5093], ["Nb", "4c", 0.2506, 0, 0.7508], ["Nb", "4d", 0, 0.2433, 0.7495], ["Nb", "4e", 0.5, 0.2419, 0.2459], ["Nb", "8f", 0.2482, 0.2496, 0.5021], ["Pd", "2b", 0.5, 0, 0.9936], ["Pd", "4c", 0.248, 0, 0.2555]], "relaxed_in": "r²SCAN", "starting_structure": "a calculated one from the Alexandria database"}, "ground_state": {"method": "r²SCAN", "program": "our DFT code", "energy_above_hull_meV_per_atom": 35, "magnetic_order": "none"}, "run_times": {"this_property": ["Our DFT code, r²SCAN single point with Bader charges (16 atoms, 320 k-points): 30 s on 16 vCPUs (AMD EPYC)."]}}